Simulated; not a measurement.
{"reaction": "[Ru(C₁₀H₁₂N₂O₈)(H₂O)]⁻ ⇌ [Ru(C₁₀H₁₂N₂O₈)(OH)]²⁻ + H⁺", "what": "Loss of a proton from Ru(III) with 1 × ethylenediaminetetraacetate, at a net charge of −1", "ligand": {"name": "ethylenediaminetetraacetate", "as_a_neutral_molecule": "C₁₀H₁₆N₂O₈", "SMILES_without_its_movable_protons,_and_with_its_donors_numbered": "[O-:3]C(=[O:7])C[N:1](CC([O-:4])=[O:8])CC[N:2](CC([O-:5])=[O:9])CC([O-:6])=[O:10]"}, "about": "An equilibrium in water at 25 °C and infinite dilution, of the sort that decides what wet etches, cleans and polishes dissolve and keep in solution. A complex here has one central atom, and is given in its lowest form found, with whatever number of bound waters that has. Ions and ligands are crossed to fill series, so many of these species would really precipitate, polymerise or react further, or form too slowly to be seen, and none of that is considered.", "series": ["Loss of a proton from M(III) with 1 × ethylenediaminetetraacetate, at a net charge of −1", "Loss of a proton from Ru(III) with 1 × L, at a net charge of −1", "Loss of a proton from Ru(III) with n × ethylenediaminetetraacetate, at a net charge of +3 − 4n", "Loss of a proton from Ru(III) with 1 × ethylenediaminetetraacetate, at a net charge of q"], "method": {"solvent": "There are two models of the water, both inside a continuum. The fuller one gives each solute 12 explicit outer waters, beyond any that are bound to its centre. The other has no outer waters. The continuum has no hydrogen bonds, and hydrates small or highly charged ions too weakly, so without outer waters a reaction that neutralises charge is often too favourable by many powers of ten.", "structures": "The learned potential OrbMol-v2, with a cheap continuum and corrections from DFT, searched the number of bound waters, the donors, the protons' places, the shape and the conformation. The lowest forms were then relaxed in B3LYP-D4 by PySCF, in C-PCM water with SMD's radii, with def2-SVP on H to F, def2-TZVP on heavier atoms (less the main groups' f functions), and diffuse functions on N, chalcogens and halogens. They were ranked by their free energy in ωB97M-V, the main method, less 8 kJ/mol for each bound water, which is our estimate of its gain from outer waters. The lowest was given outer waters, as were any close second and any likely form with one or two more bound waters, which may last only among outer ones. The lowest of those was then taken, by that method and the potential's vibrations, or by DFT's own where those were in doubt. It's used in every method. The model with no outer waters uses the form from which that cluster was begun, which needn't be its own lowest. Except under its clusters, a species is described below as it is with no outer waters.", "outer_waters": "The learned potential searched about 250 arrangements of the outer waters on that form, and B3LYP-D4 relaxed the whole of the likeliest cluster in which the solute keeps its protons and ligands. Its vibrations are from one-sided differences of DFT's forces, less the potential's estimate of their anharmonic error. A solute X has the chemical potential of X(H₂O)₁₂, less that of (H₂O)₁₂ at a twelfth of the liquid's concentration. One minimum so stands for the liquid's many arrangements. Bound waters may come off as it relaxes, which leaves more than 12 outer ones, and those further ones are subtracted at water's own chemical potential. The solute's conformation isn't searched again among the waters, so it may keep an inner hydrogen bond that they would really open. A free ligand, or an ion with only water's ligands, usually has the mean of two or three independent searches. Any CCSD(T) value with outer waters is ωB97M-V's, plus what CCSD(T) changes in the reaction without them, in which each proton is for this counted as H₃O⁺ less H₂O. There is none if a species has another form among the waters.", "free_energies": "All methods share the terms for nuclear motion: a rigid rotor with B3LYP-D4's unscaled harmonic vibrations, from differences of its forces, with Grimme's free-rotor entropy for modes under about 100 cm⁻¹. Small imaginary wavenumbers, which waters' nearly free turns often give, count as real. The terms include the spin's multiplicity and the symmetry number, which for a complex and its clusters is that of its donors on the nearest ideal polyhedron, halved if it's chiral and its ligand isn't. A linear complex has the whole molecule's, if that is larger. Other forms, conformers and orbital degeneracy aren't counted. Solutes are at 1 mol/L, and water is the pure liquid.", "stand_ins": "So it searched again, with a closed-shell element standing in for the centre, for the forms and outer waters of [Ru(C₁₀H₁₂N₂O₈)(H₂O)]⁻, and for the forms and outer waters of [Ru(C₁₀H₁₂N₂O₈)(OH)]²⁻. DFT relaxed both results with the real element, and the second was taken if it was clearly lower or a new form.", "energies": "Final energies are single points by PySCF, in the def2-TZVPD basis with density fitting, in SMD's continuum of water at 25 °C, with SMD18's radii for Br and I and at least 2 Å for each metal. Elements past Kr have def2's scalar-relativistic core potentials, and there is no other relativity, no spin–orbit coupling and no counterpoise correction. The second continuum is C-PCM, with 1.2 times the van der Waals radii (1.32 Å for H, and at least 2.4 Å for metals) and no surface tensions. The values in a vacuum are on the same structures. There most ions with two or more negative charges don't bind their last electrons, which only the basis holds in. Open shells are unrestricted. Several fillings of the centre's open shell were tried where its levels lie close.", "water": "With outer waters, a water molecule's chemical potential is the step from (H₂O)₁₂ to (H₂O)₁₃, by the means of about 16 searches of each. Without them, it's that of one molecule in the continuum, at 55.34 mol/L.", "protons": "With outer waters, the proton's chemical potential is calculated, as the step from (H₂O)₁₂ to H⁺(H₂O)₁₂. Without them it isn't calculated: its hydration free energy is −1112.5 kJ/mol, which Tissandier and colleagues derived from measurements (as given by Kelly, Cramer and Truhlar, J. Phys. Chem. B 111, 408).", "properties": "Charges, spins and Wiberg's bond orders are of ωB97M-V's orbitals in SMD, in intrinsic atomic orbitals that are built on the free atoms' Hartree–Fock orbitals. The frontier levels are that calculation's too, where the lowest empty one is often a diffuse state, and the dipole is about the centre of mass.", "tests": "Of 464 species that were searched again with twice the starts, 13 came out over 14 kJ/mol lower with outer waters, which is 2.5 powers of ten in a constant, and 13 as much higher. The largest fall was 25 kJ/mol. Of 925 searches of outer waters on ions that had several, 1 ended over 25 kJ/mol above their middle one, or the lower of two. Such a stray is left out, but wouldn't be noticed in a complex with a ligand, which nearly always has only one. In 189 reactions with no outer waters, ωB97M-V/def2-QZVPPD was 2.9 kJ/mol from the main method on average (4.2% of their free energies' mean size). In 189 reactions with no outer waters, ωB97M-V by Psi4 was 0.9 kJ/mol from the main method on average (1.3% of their free energies' mean size).", "runs": "The runs below include those on rival forms, whose warnings needn't apply to the forms that are used."}, "doubts": ["Some of these results are doubtful; see the notes after them."], "results": [{"model": "with 12 outer waters", "equation": "[Ru(C₁₀H₁₂N₂O₈)(H₂O)]⁻ ⇌ [Ru(C₁₀H₁₂N₂O₈)(OH)]²⁻ + H⁺", "known_error": "Against 183 pKa values of complexes and oxoacids that were measured, or follow from measured constants, ωB97M-V's values with 12 outer waters were 1.6 powers of ten off on average (26% of their mean size), with a mean error of −0.3. The other methods' average misses were: PBE0-D3(BJ) 2.2, r²SCAN-D4 2.6, CCSD(T) 2.1 (on 81). Between like-charged cases that differ only in the ion or the ligand, the 1548 changes were off by 55% of their measured mean size, and 90% of the 1221 of a power of ten or more had the right sign. Within one oxidation state, the 563 changes were off by 80% of their measured mean size, and 85% of the 362 of a power of ten or more had the right sign. The check of ωB97M-V, whose marks were 2 powers of ten, 50% and 85%, was missed. For the 29 with this case's charges, the mean error was +0.0, with a standard deviation of 1.6. For the 3 with this ion, the mean error was −2.0. For the 13 with this ligand, the mean error was −0.3, with a standard deviation of 1.9.", "scatter": "Independent searches of one solute's outer waters scatter by about 6 kJ/mol, which here is a standard deviation of about 1.4 in the value.", "pKa": {"ωB97M-V": 6.1, "PBE0-D3(BJ)": 7.4, "r²SCAN-D4": 6.1}, "agreement": "The 3 methods agree in sign, and span 1.3, or 21% of ωB97M-V's value. They share the structures and the model of the water, whose errors aren't in that spread."}, {"model": "with no outer waters", "equation": "[Ru(C₁₀H₁₂N₂O₈)(H₂O)]⁻ ⇌ [Ru(C₁₀H₁₂N₂O₈)(OH)]²⁻ + H⁺", "known_error": "Against 184 pKa values of complexes and oxoacids that were measured, or follow from measured constants, ωB97M-V's values with no outer waters were 3.7 powers of ten off on average (61% of their mean size), with a mean error of −1.6. The other methods' average misses were: PBE0-D3(BJ) 3.7, r²SCAN-D4 3.6, LC-ωPBE-D3(BJ) 3.8, CCSD(T) 4.3 (on 98). Between like-charged cases that differ only in the ion or the ligand, the 1583 changes were off by 91% of their measured mean size, and 87% of the 1256 of a power of ten or more had the right sign. Within one oxidation state, the 564 changes were off by 118% of their measured mean size, and 85% of the 363 of a power of ten or more had the right sign. The check of ωB97M-V, whose marks were 2 powers of ten, 50% and 85%, was missed. For the 29 with this case's charges, the mean error was +2.8, with a standard deviation of 2.9. For the 3 with this ion, the mean error was −3.6. For the 13 with this ligand, the mean error was +0.3, with a standard deviation of 4.3.", "pKa": {"ωB97M-V": 8.7, "PBE0-D3(BJ)": 12.6, "r²SCAN-D4": 10.8, "LC-ωPBE-D3(BJ)": 11.9}, "agreement": "The 4 methods agree in sign, and span 3.9, or 45% of ωB97M-V's value. They share the structures and the model of the water, whose errors aren't in that spread.", "in_another_continuum": {"ωB97M-V in C-PCM": 10.7}}], "free_energy's_parts_kJ_per_mol": {"ωB97M-V energy in a vacuum": 1631.7, "ωB97M-V SMD solvation": -413.5, "the protons' cited hydration": -1112.5, "B3LYP-D4 nuclear motion, with spin and symmetry": -55.8, "total with no outer waters": 49.8, "ωB97M-V change to the model with outer waters": -15.0, "total with 12 outer waters": 34.8}, "species": [{"species": "[Ru(C₁₀H₁₂N₂O₈)(H₂O)]⁻", "spin": "doublet", "spins_tried": ["doublet"], "ωB97M-V_⟨S²⟩": 0.753, "coordination_number": 6, "shape": "octahedral", "opposite_each_other": ["H₂O and amine N of C₁₀H₁₂N₂O₈", "amine N of C₁₀H₁₂N₂O₈ and carboxyl O of C₁₀H₁₂N₂O₈", "carboxyl O of C₁₀H₁₂N₂O₈ and carboxyl O of C₁₀H₁₂N₂O₈"], "bonds_to_the_centre": [{"donor": "carboxyl O of C₁₀H₁₂N₂O₈", "B3LYP-D4_lengths_Å": [1.998, 2.029, 2.049], "ωB97M-V_bond_orders": [0.47, 0.44, 0.39]}, {"donor": "amine N of C₁₀H₁₂N₂O₈", "B3LYP-D4_lengths_Å": [2.064, 2.156], "ωB97M-V_bond_orders": [0.44, 0.39]}, {"donor": "H₂O", "B3LYP-D4_lengths_Å": [2.139], "ωB97M-V_bond_orders": [0.29]}], "ωB97M-V_charges_e": {"Ru": 1.23, "C₁₀H₁₂N₂O₈": -2.3, "H₂O": 0.07}, "ωB97M-V_spin_on_the_centre": 0.92, "most_positive_proton": {"on": "O", "ωB97M-V_charge_e": 0.421, "B3LYP-D4_bond_length_Å": 0.97}, "ωB97M-V_levels_eV": {"highest filled": -8.968, "lowest empty": -0.774}, "ωB97M-V_dipole_D": 15.97, "ωB97M-V_SMD_solvation_energy_kJ_per_mol": -341.0, "B3LYP-D4_zero_point_energy_kJ_per_mol": 697.4, "symmetry_number": 0.5, "searched": {"relaxations by the learned potential": 2556, "constitutions ranked by DFT": 103, "forms that DFT began to relax": 26}, "other_forms": [{"form": "[Ru(C₁₀H₁₂N₂O₈)]⁻", "spin": "doublet", "shape": "octahedral", "donors": {"carboxyl O of C₁₀H₁₂N₂O₈": 4, "amine N of C₁₀H₁₂N₂O₈": 2}, "free_energy_above_it_with_no_outer_waters_kJ_per_mol": {"ωB97M-V": -17.7, "PBE0-D3(BJ)": -14.4, "r²SCAN-D4": -14.8, "LC-ωPBE-D3(BJ)": -18.5}}, {"form": "[Ru(C₁₀H₁₂N₂O₈)(H₂O)₂]⁻", "spin": "doublet", "shape": "octahedral", "donors": {"carboxyl O of C₁₀H₁₂N₂O₈": 2, "amine N of C₁₀H₁₂N₂O₈": 2, "H₂O": 2}, "free_energy_above_it_with_no_outer_waters_kJ_per_mol": {"ωB97M-V": 32.7, "PBE0-D3(BJ)": 32.8, "r²SCAN-D4": 31.3, "LC-ωPBE-D3(BJ)": 35.2}}], "B3LYP-D4_harmonic_wavenumbers_cm⁻¹": "34 48 52 72 80 117 129 142 159 180 198 199 202 240 252 276 302 310 321 346 362 374 386 393 413 432 445 462 478 499 526 546 560 567 586 619 633 674 715 746 750 754 769 835 885 926 928 931 946 964 969 981 996 1007 1043 1060 1077 1094 1102 1114 1174 1236 1268 1286 1295 1301 1311 1324 1332 1346 1349 1356 1364 1383 1392 1402 1416 1425 1431 1443 1451 1472 1478 1587 1609 1652 1673 1687 2818 3062 3073 3082 3083 3086 3091 3130 3140 3145 3149 3150 3154 3787", "B3LYP-D4_atoms_Å": "Ru 0.000 0.000 0.000; O 2.105 -3.023 3.384; C 1.467 -2.091 2.847; O 0.278 -1.769 3.144; C 2.249 -1.354 1.748; N 1.774 -0.034 1.224; C 1.577 0.939 2.339; C 0.550 2.013 2.015; O -0.267 1.736 1.056; O 0.497 3.049 2.686; C 2.861 0.444 0.283; C 2.353 1.450 -0.731; N 1.188 0.860 -1.453; C 0.325 1.875 -2.117; C -1.127 1.397 -2.184; O -1.496 0.565 -1.249; O -1.896 1.833 -3.037; C 1.597 -0.215 -2.417; C 1.163 -1.615 -2.006; O 0.391 -1.708 -0.959; O 1.520 -2.590 -2.663; H 3.271 -1.211 2.133; H 2.317 -2.040 0.893; H 1.174 0.400 3.207; H 2.534 1.393 2.631; H 3.251 -0.442 -0.234; H 3.685 0.874 0.869; H 3.157 1.703 -1.439; H 2.019 2.378 -0.253; H 0.325 2.787 -1.503; H 0.700 2.130 -3.118; H 2.687 -0.206 -2.557; H 1.147 -0.016 -3.399; O -1.341 -0.896 1.405; H -1.802 -1.660 1.025; H -0.745 -1.263 2.142", "forms_compared_with_outer_waters": {"about": "Each is from its own search, and as DFT left it. Their free energies are by ωB97M-V and the learned potential's vibrations, and are unsure by about 10 kJ/mol. ", "forms": [{"form": "[Ru(C₁₀H₁₂N₂O₈)(H₂O)]⁻", "spin": "doublet", "shape": "octahedral", "donors": {"amine N of C₁₀H₁₂N₂O₈": 2, "carboxyl O of C₁₀H₁₂N₂O₈": 3, "H₂O": 1}, "free_energy_kJ_per_mol": 0}, {"form": "[Ru(C₁₀H₁₂N₂O₈)]⁻", "spin": "doublet", "shape": "octahedral", "donors": {"carboxyl O of C₁₀H₁₂N₂O₈": 4, "amine N of C₁₀H₁₂N₂O₈": 2}, "free_energy_kJ_per_mol": 9}, {"form": "[Ru(C₁₀H₁₂N₂O₈)(H₂O)]⁻", "spin": "doublet", "shape": "capped octahedral", "donors": {"carboxyl O of C₁₀H₁₂N₂O₈": 4, "amine N of C₁₀H₁₂N₂O₈": 2, "H₂O": 1}, "free_energy_kJ_per_mol": 28}]}, "its_clusters_with_outer_waters": [{"hydrogen_bonds_given_to_the_outer_waters": 1, "hydrogen_bonds_taken_from_them": 8, "ωB97M-V_charge_on_them_e": -0.39, "B3LYP-D4_bonds_to_the_centre_Å": {"carboxyl O of C₁₀H₁₂N₂O₈": [2.004, 2.027, 2.04], "amine N of C₁₀H₁₂N₂O₈": [2.067, 2.157], "H₂O": [2.117]}, "ωB97M-V_chemical_potential_less_that_with_no_outer_waters_kJ_per_mol": -16.2}], "the_first_cluster's_B3LYP-D4_atoms_Å": "Ru 0.000 0.000 0.000; O 1.632 -1.925 4.077; C 1.073 -1.014 3.416; O -0.128 -0.651 3.564; C 1.989 -0.335 2.391; N 1.437 0.690 1.452; C 0.838 1.843 2.194; C -0.360 2.449 1.488; O -0.826 1.802 0.480; O -0.868 3.495 1.921; C 2.603 1.152 0.603; C 2.154 1.739 -0.720; N 1.302 0.735 -1.428; C 0.432 1.329 -2.480; C -0.855 0.521 -2.648; O -1.261 -0.122 -1.582; O -1.485 0.536 -3.700; C 2.105 -0.408 -1.975; C 1.851 -1.732 -1.273; O 0.913 -1.746 -0.369; O 2.493 -2.736 -1.575; H 2.810 0.129 2.964; H 2.431 -1.133 1.782; H 0.469 1.489 3.164; H 1.595 2.618 2.381; H 3.243 0.278 0.428; H 3.196 1.887 1.167; H 3.031 2.000 -1.332; H 1.555 2.647 -0.579; H 0.128 2.334 -2.154; H 0.962 1.420 -3.438; H 3.179 -0.182 -1.926; H 1.860 -0.555 -3.036; O -1.445 -0.765 1.345; H -1.793 -1.680 1.163; H -1.046 -0.762 2.258; O -2.050 -2.346 4.622; H -1.395 -1.670 4.331; H -1.510 -3.167 4.593; O -3.930 0.435 1.687; H -3.015 0.138 1.497; H -3.854 1.402 1.854; O -1.190 -4.225 -2.427; H -0.484 -3.849 -2.974; H -0.803 -4.280 -1.521; O -3.069 -2.267 -1.740; H -2.448 -2.954 -2.077; H -2.522 -1.453 -1.715; O 0.928 -5.465 2.233; H 0.470 -5.052 1.454; H 0.950 -6.418 2.060; O -3.637 3.209 2.067; H -2.675 3.382 1.946; H -4.065 3.668 1.329; O -0.291 -4.153 0.212; H 0.215 -3.319 0.079; H -1.158 -3.850 0.566; O -4.237 -2.112 2.935; H -4.233 -1.173 2.655; H -3.475 -2.194 3.561; O 0.057 -4.193 4.570; H 0.282 -4.724 3.774; H 0.615 -3.388 4.479; O 3.174 -3.813 2.666; H 2.723 -3.099 3.165; H 2.455 -4.456 2.484; O -2.714 -3.063 0.856; H -3.038 -2.781 -0.035; H -3.395 -2.822 1.531; O 4.412 -2.645 -3.604; H 3.968 -2.969 -4.402; H 3.720 -2.676 -2.907"}, {"species": "[Ru(C₁₀H₁₂N₂O₈)(OH)]²⁻", "spin": "doublet", "spins_tried": ["doublet"], "ωB97M-V_⟨S²⟩": 0.753, "coordination_number": 6, "shape": "octahedral", "opposite_each_other": ["OH and amine N of C₁₀H₁₂N₂O₈", "amine N of C₁₀H₁₂N₂O₈ and carboxyl O of C₁₀H₁₂N₂O₈", "carboxyl O of C₁₀H₁₂N₂O₈ and carboxyl O of C₁₀H₁₂N₂O₈"], "bonds_to_the_centre": [{"donor": "carboxyl O of C₁₀H₁₂N₂O₈", "B3LYP-D4_lengths_Å": [2.023, 2.055, 2.118], "ωB97M-V_bond_orders": [0.42, 0.38, 0.32]}, {"donor": "amine N of C₁₀H₁₂N₂O₈", "B3LYP-D4_lengths_Å": [2.11, 2.134], "ωB97M-V_bond_orders": [0.36, 0.38]}, {"donor": "OH", "B3LYP-D4_lengths_Å": [1.982], "ωB97M-V_bond_orders": [0.62]}], "ωB97M-V_charges_e": {"Ru": 1.22, "C₁₀H₁₂N₂O₈": -2.65, "OH": -0.56}, "ωB97M-V_spin_on_the_centre": 0.88, "most_positive_proton": {"on": "O", "ωB97M-V_charge_e": 0.374, "B3LYP-D4_bond_length_Å": 0.97}, "ωB97M-V_levels_eV": {"highest filled": -8.385, "lowest empty": -0.146}, "ωB97M-V_dipole_D": 14.36, "ωB97M-V_SMD_solvation_energy_kJ_per_mol": -754.5, "B3LYP-D4_zero_point_energy_kJ_per_mol": 661.9, "symmetry_number": 0.5, "searched": {"relaxations by the learned potential": 648, "constitutions ranked by DFT": 51, "forms that DFT began to relax": 18}, "other_forms": [{"form": "[Ru(C₁₀H₁₂N₂O₈)(OH)(H₂O)]²⁻", "spin": "doublet", "shape": "octahedral", "donors": {"amine N of C₁₀H₁₂N₂O₈": 2, "carboxyl O of C₁₀H₁₂N₂O₈": 2, "OH": 1, "H₂O": 1}, "free_energy_above_it_with_no_outer_waters_kJ_per_mol": {"ωB97M-V": 18.9, "PBE0-D3(BJ)": 17.4, "r²SCAN-D4": 14.4, "LC-ωPBE-D3(BJ)": 21.7}}], "B3LYP-D4_harmonic_wavenumbers_cm⁻¹": "35 49 52 71 89 97 102 136 155 162 185 189 201 204 222 241 250 287 304 334 344 358 372 383 393 409 443 460 496 527 533 542 557 579 583 598 626 660 723 735 744 778 825 871 884 913 924 932 943 966 975 978 989 1006 1021 1061 1087 1109 1112 1176 1226 1257 1285 1296 1304 1316 1328 1329 1336 1338 1371 1373 1380 1397 1402 1412 1426 1432 1440 1448 1471 1479 1585 1628 1642 1662 3066 3078 3082 3084 3087 3091 3137 3140 3142 3146 3149 3151 3764", "B3LYP-D4_atoms_Å": "Ru 0.000 0.000 0.000; O -1.268 1.605 0.200; C -0.772 2.724 0.590; O -1.436 3.758 0.750; C 0.725 2.747 0.871; N 1.414 1.447 0.600; C 1.998 0.884 1.845; C 0.925 0.198 2.709; O -0.107 -0.272 2.098; O 1.115 0.090 3.930; C 2.353 1.539 -0.557; C 1.560 1.586 -1.857; N 0.613 0.423 -2.000; C -0.537 0.768 -2.872; C -0.268 1.119 -4.349; O -1.303 1.442 -4.997; O 0.899 1.066 -4.811; C 1.311 -0.810 -2.462; C 1.906 -1.634 -1.329; O 1.425 -1.430 -0.141; O 2.770 -2.483 -1.566; H 1.181 3.547 0.272; H 0.862 3.023 1.926; H 2.521 1.656 2.429; H 2.728 0.110 1.570; H 2.979 2.442 -0.477; H 3.021 0.671 -0.521; H 0.951 2.499 -1.891; H 2.253 1.616 -2.708; H -1.057 1.619 -2.413; H -1.233 -0.083 -2.853; H 0.573 -1.461 -2.954; H 2.093 -0.579 -3.196; O -1.456 -1.226 -0.553; H -1.880 -1.614 0.229", "forms_compared_with_outer_waters": {"about": "Each is from its own search, and as DFT left it. Their free energies are by ωB97M-V and the learned potential's vibrations, and are unsure by about 10 kJ/mol. ", "forms": [{"form": "[Ru(C₁₀H₁₂N₂O₈)(OH)]²⁻", "spin": "doublet", "shape": "octahedral", "donors": {"carboxyl O of C₁₀H₁₂N₂O₈": 3, "amine N of C₁₀H₁₂N₂O₈": 2, "OH": 1}, "free_energy_kJ_per_mol": 0}, {"form": "[Ru(C₁₀H₁₂N₂O₈)(OH)(H₂O)]²⁻", "spin": "doublet", "shape": "octahedral", "donors": {"amine N of C₁₀H₁₂N₂O₈": 2, "carboxyl O of C₁₀H₁₂N₂O₈": 2, "OH": 1, "H₂O": 1}, "free_energy_kJ_per_mol": 4}]}, "its_clusters_with_outer_waters": [{"hydrogen_bonds_given_to_the_outer_waters": 1, "hydrogen_bonds_taken_from_them": 11, "ωB97M-V_charge_on_them_e": -0.7, "B3LYP-D4_bonds_to_the_centre_Å": {"carboxyl O of C₁₀H₁₂N₂O₈": [2.016, 2.037, 2.114], "amine N of C₁₀H₁₂N₂O₈": [2.107, 2.127], "OH": [1.991]}, "ωB97M-V_chemical_potential_less_that_with_no_outer_waters_kJ_per_mol": -38.3}], "the_first_cluster's_B3LYP-D4_atoms_Å": "Ru 0.000 0.000 0.000; O -1.220 1.632 0.022; C -0.698 2.780 0.218; O -1.341 3.842 0.107; C 0.767 2.804 0.620; N 1.426 1.463 0.517; C 1.960 1.019 1.833; C 0.858 0.407 2.711; O -0.162 -0.093 2.106; O 1.006 0.376 3.943; C 2.408 1.411 -0.610; C 1.665 1.373 -1.940; N 0.657 0.253 -2.007; C -0.484 0.591 -2.884; C -0.239 0.737 -4.385; O -1.307 0.928 -5.058; O 0.913 0.672 -4.862; C 1.285 -1.046 -2.381; C 1.835 -1.817 -1.190; O 1.363 -1.485 -0.020; O 2.643 -2.729 -1.349; H 1.304 3.539 0.005; H 0.815 3.160 1.658; H 2.458 1.842 2.364; H 2.700 0.225 1.662; H 3.069 2.292 -0.584; H 3.033 0.522 -0.471; H 1.114 2.309 -2.092; H 2.389 1.279 -2.760; H -0.923 1.532 -2.526; H -1.245 -0.182 -2.746; H 0.511 -1.688 -2.826; H 2.078 -0.910 -3.127; O -1.524 -1.195 -0.462; H -1.843 -1.630 0.353; O -3.460 -0.658 -4.081; H -2.759 -0.084 -4.460; H -3.612 -0.299 -3.173; O 3.225 1.426 5.198; H 2.452 1.045 4.717; H 3.985 0.918 4.877; O 1.304 1.087 -7.564; H 1.205 0.921 -6.596; H 0.392 1.334 -7.822; O -1.484 1.639 -7.667; H -1.697 2.584 -7.662; H -1.412 1.389 -6.709; O -2.847 3.064 -4.221; H -2.332 2.269 -4.499; H -3.646 3.047 -4.768; O -2.166 -2.735 -2.584; H -1.849 -2.177 -1.823; H -2.536 -2.082 -3.217; O -0.106 6.256 0.639; H -0.820 6.859 0.893; H -0.557 5.398 0.455; O -3.748 0.148 -1.447; H -2.931 -0.257 -1.067; H -3.622 1.123 -1.400; O -1.981 -2.152 2.252; H -1.343 -1.422 2.412; H -2.818 -1.835 2.625; O -4.558 -3.306 -1.286; H -4.862 -2.415 -1.060; H -3.707 -3.151 -1.764; O 2.041 -2.739 2.351; H 1.825 -2.322 1.487; H 2.527 -3.543 2.117; O -3.580 2.954 -1.548; H -3.278 3.030 -2.484; H -2.847 3.305 -1.003"}], "notes_on_the_results": {"doubts": ["[Ru(C₁₀H₁₂N₂O₈)(H₂O)]⁻: In a cluster with outer waters: It has an imaginary wavenumber of 103i cm⁻¹, which was counted as real, so it may not be a minimum."]}, "run_times": ["a search by a learned potential (OrbMol-v2, with a cheap continuum), with single points by B3LYP-D4 in C-PCM water in PySCF, 2 runs (45 to 48 atoms): 1,566 to 2,052 s each on 16 vCPUs (AMD EPYC).", "relaxation of the likeliest forms by B3LYP-D4 in C-PCM water, in PySCF, 5 runs (39 to 41 atoms): 3,015 to 4,086 s each on 32 vCPUs (AMD EPYC, Intel Xeon).", "a search by a learned potential (OrbMol-v2, with a cheap continuum), with single points and forces by B3LYP-D4 in C-PCM water in PySCF, 2 runs (45 atoms): 3,584 to 3,898 s each on 16 vCPUs (AMD EPYC).", "a search by a learned potential (OrbMol-v2, with a cheap continuum and a closed-shell stand-in for the centre), with single points by B3LYP-D4 in C-PCM water in PySCF (45 atoms): 1,445 s on 16 vCPUs (AMD EPYC).", "a search by a learned potential (OrbMol-v2, with a cheap continuum and a closed-shell stand-in for the centre), with single points and forces by B3LYP-D4 in C-PCM water in PySCF, 2 runs (45 atoms): 3,115 to 4,112 s each on 16 vCPUs (AMD EPYC).", "a search by a learned potential (OrbMol-v2, with a cheap continuum), with single points by B3LYP-D4 in C-PCM water in PySCF (3 atoms): 18 s on 8 vCPUs (AMD EPYC).", "relaxation of the likeliest forms by B3LYP-D4 in C-PCM water, in PySCF (3 atoms): 17 s on 4 vCPUs (AMD EPYC).", "vibrations by B3LYP-D4 in C-PCM water, in PySCF (3 atoms): 5 s on 4 vCPUs (AMD EPYC).", "def2-TZVPD single points in PySCF, in four functionals in SMD water, and in ωB97M-V also in C-PCM and a vacuum (3 atoms): 11 s on 4 vCPUs (AMD EPYC).", "def2-TZVPD single points in PySCF, in four functionals in SMD water, and in ωB97M-V also in C-PCM and a vacuum, 10 runs (33 to 39 atoms): 1,335 to 2,898 s each on 16 vCPUs (AMD EPYC, Intel Xeon).", "vibrations by B3LYP-D4 in C-PCM water, in PySCF, 10 runs (33 to 39 atoms): 966 to 2,208 s each on 32 vCPUs (AMD EPYC, Intel Xeon).", "a search for forms with more bound waters by a learned potential (OrbMol-v2, with a cheap continuum), with single points by B3LYP-D4 in C-PCM water in PySCF, 2 runs (36 to 38 atoms): 290 to 330 s each on 16 vCPUs (AMD EPYC).", "a search of outer waters by a learned potential (OrbMol-v2, with a cheap continuum), 5 runs (69 to 74 atoms): 1,637 to 2,410 s each on 32 vCPUs (AMD EPYC).", "relaxation with outer waters by B3LYP-D4 in C-PCM water, in PySCF, 10 runs (69 to 74 atoms): 2,335 to 8,197 s each on 32 vCPUs (AMD EPYC, Intel Xeon).", "a search of outer waters by a learned potential (OrbMol-v2, with a cheap continuum), with a closed-shell stand-in for the centre, 5 runs (69 to 74 atoms): 1,296 to 2,457 s each on 32 vCPUs (AMD EPYC, Intel Xeon).", "def2-TZVPD single points in PySCF, in three functionals in SMD water, 5 runs (69 to 74 atoms): 1,950 to 2,721 s each on 60 vCPUs (AMD EPYC, Intel Xeon).", "vibrations with outer waters by B3LYP-D4 in C-PCM water, in PySCF, 18 runs (71 to 72 atoms): 2,859 to 5,006 s each on 32 vCPUs (AMD EPYC, Intel Xeon).", "a search by a learned potential, with no result as it passed its time limit, 2 runs: 5,404 s each on 16 vCPUs (AMD EPYC, Intel Xeon).", "a search by a learned potential (OrbMol-v2, with a cheap continuum), with single points and forces by B3LYP-D4 in C-PCM water in PySCF (47 atoms): 2,423 s on 32 vCPUs (AMD EPYC).", "a search by a learned potential (OrbMol-v2, with a cheap continuum and a closed-shell stand-in for the centre), with single points and forces by B3LYP-D4 in C-PCM water in PySCF (47 atoms): 3,664 s on 32 vCPUs (AMD EPYC)."]}